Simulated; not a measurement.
{"material": "amorphous SiO₂/largely crystalline HfO₂ with an oxide layer of Al, at 3.6×10¹⁴ cations/cm²", "family": "thinner and thicker dipole layers between amorphous silica and largely crystalline hafnia", "design": {"dopant": "Al", "codopant": null, "share": 50, "cations": 4}, "added_cations_1e14_per_cm2": {"Al": 3.63}, "method": "Learned potentials made this structure. NEP89 quenched the two films, and PET-MAD relaxed them, and then, with every mass set to 25 u, melted the middle of the stack at 5000 K, held it at 3200 K for 4.5 ps, cooled it to 1400 K in 9 ps and then to 100 K, and relaxed it. r²SCAN at 500 eV (PAW, Γ point, dipole correction) then relaxed it for up to 12 steps, towards 0.12 eV/Å. Atoms tagged 0 stayed where the potentials put them, and those tagged 2 moved as one body. The undoped stacks' and crystalline oxides' values were calculated beforehand in the DFT code, with the same PAW files. A threshold shift is the vacuum step of a blank, which is the same stack with a layer of HfO₂, less this stack's. The blank's layer has as many cations as this one. What HSE06 adds to the blank is taken from a blank with eight. No cell was tested for whether bonds still join the silica to the hafnia.", "check_against_measurements": "At this dose the method failed its check. With La, Al and Y, mean shifts from the blank were 0.165 V off, where predicting no shift gives 0.166, though the three came out in the measured order. From the stack with no layer, which wasn't the check's zero, they were 0.05 V off. The measured values were interpolated or scaled from other doses, and the other elements and quantities are unchecked at this one. Measured with Al alone, in other stacks: +40 mV for each 10¹⁴/cm² (Suarez-Segovia et al., IEEE Electron Device Letters), and +0.12 V for 0.56 nm of its oxide (Zheng et al., IEEE Transactions on Electron Devices, 2022).", "limits": "There is no silicon channel, gate metal or fixed charge, and the layer was put at the interface by hand. The potentials have no explicit long-range electrostatics. PET-MAD's energies favour large dipoles more than r²SCAN's do, so it probably exaggerates differences between layers. The slab's free faces can set its gap. The melt's height is fixed by an assumed volume for each oxide, which the added thickness mostly repeats.", "note": "This is one small glass. Its step scatters from glass to glass by 0.6 to 1.2 V, depending on the layer, so only the mean of many is a prediction. A state's shares are as the DFT code divides it among the atoms, and another division would give other shares.", "zero_of_the_shifts": "The blank only adds HfO₂ to HfO₂, which should shift nothing, yet its vacuum step lies 0.21 ± 0.05 V from that of the stack with no layer, for an unknown cause. So the zero of these shifts is unsure by about that much, and those from the blank were mostly more negative than the measured ones.", "threshold_shift_of_all_cells_V": {"mean": 0.254, "standard_error": 0.081, "cells": 128, "mean_from_the_stack_with_no_layer": 0.468}, "r2SCAN": {"vacuum_step_hafnia_less_silica_eV": 0.466, "slab_gap_eV": 2.407, "highest_filled_state_shares": {"O": 0.95, "Si": 0.0, "Hf": 0.05, "Al": 0.0}, "lowest_empty_state_shares": {"O": 0.51, "Si": 0.49, "Hf": 0.0, "Al": 0.0}, "threshold_shift_V": -1.837, "largest_force_left_eV_per_angstrom": 0.113, "dopants": {"Al": {"effective_coordination_number": 4.04, "oxygen_bond_angstrom": 1.782, "share_of_its_oxygens_on_Si": 0.27, "share_of_its_oxygens_on_Hf": 0.87}}, "Si_O_Si_bridges": 42, "oxygens_on_one_Si": 11, "O_O_bonds": 0}, "structure_from_the_learned_potentials": {"cell_angstrom": [10.5, 10.5, 27.0], "elements": "O O O O O O O O O Si O O Si Si O Si Si Si O O O O O O O Si O O O O O Si O O O O O O O O O O Si Si Si O Si O O O Si O O O Si Si O O Si Si Si O Si O Si Si O O Si O Si Si O Hf O O O O O O O Hf Hf O O O Hf Hf O Hf O O O Hf Hf O Hf O O O Hf O O O O O O Hf O O O O Hf O O Hf O Hf Hf O O O O Hf O Hf O O O O O Hf O Hf Hf O Hf Hf O Hf O Hf O O O O Al O O Al O Al O Al", "tags": "1001000100101011101011011101100011011110001100100000001011101111101100002221211212211121211222111111121212112122211111221221121112222212212221221111111111", "positions_angstrom": [[3.342, 2.723, 9.789], [7.977, 2.748, 6.629], [0.426, 9.484, 7.211], [4.687, 8.256, 12.747], [2.584, 2.646, 5.501], [4.185, 0.449, 5.963], [9.515, 9.741, 5.024], [1.689, 5.506, 9.664], [2.039, 4.202, 7.528], [7.746, 1.691, 7.824], [0.55, 5.412, 12.066], [6.371, 1.012, 7.368], [2.694, 1.319, 9.193], [0.568, 9.525, 5.585], [4.747, 5.753, 13.738], [5.35, 5.248, 9.351], [1.346, 6.338, 11.003], [9.56, 9.828, 7.999], [6.36, 10.28, 10.1], [1.297, 8.131, 5.087], [8.559, 6.411, 9.728], [3.885, 0.288, 9.474], [8.597, 4.931, 5.387], [8.499, 8.056, 11.688], [7.589, 2.032, 9.416], [0.278, 5.719, 13.637], [0.085, 3.268, 5.999], [4.441, 3.246, 15.11], [5.45, 5.628, 10.861], [8.351, 9.051, 7.244], [9.152, 0.88, 7.829], [5.559, 10.349, 6.621], [3.405, 1.396, 12.193], [0.361, 7.52, 10.581], [2.138, 6.81, 7.263], [4.485, 8.331, 10.14], [9.409, 9.171, 9.464], [7.777, 0.943, 12.023], [6.537, 4.165, 12.731], [9.245, 4.48, 7.971], [2.243, 1.184, 7.654], [7.773, 6.522, 7.339], [9.283, 7.799, 10.346], [0.868, 10.43, 14.354], [9.147, 3.828, 6.463], [1.614, 5.299, 5.205], [4.108, 2.528, 11.247], [8.038, 7.598, 5.002], [1.598, 0.23, 5.252], [6.657, 4.666, 8.598], [1.607, 3.85, 6.009], [4.051, 5.562, 8.521], [10.165, 6.702, 6.367], [6.602, 9.758, 5.481], [6.929, 1.21, 10.703], [1.216, 6.734, 5.928], [5.635, 2.184, 10.981], [1.223, 7.562, 16.468], [5.037, 9.67, 9.416], [2.69, 1.112, 6.084], [5.181, 4.94, 12.413], [9.862, 7.08, 13.991], [2.091, 0.47, 11.752], [6.999, 9.197, 18.408], [3.655, 8.252, 11.559], [8.066, 5.465, 8.519], [3.955, 3.935, 12.022], [9.902, 4.668, 14.452], [8.619, 6.443, 5.966], [5.19, 9.317, 7.852], [2.451, 5.576, 8.276], [8.099, 9.102, 5.632], [5.538, 3.916, 20.181], [4.069, 7.416, 21.568], [2.773, 2.169, 21.943], [1.772, 5.998, 14.244], [5.215, 9.166, 21.994], [4.785, 9.72, 15.086], [8.208, 2.382, 14.608], [8.068, 3.917, 19.991], [4.21, 0.976, 16.924], [6.655, 5.666, 20.472], [1.404, 2.169, 20.468], [1.577, 2.036, 18.304], [7.016, 5.762, 18.374], [3.84, 9.073, 17.836], [1.405, 9.168, 20.466], [8.728, 5.836, 15.58], [10.466, 2.166, 21.995], [2.444, 0.298, 17.774], [7.227, 9.051, 13.953], [2.774, 9.171, 21.941], [2.772, 5.672, 21.942], [4.068, 0.416, 21.571], [0.748, 3.872, 17.669], [1.485, 8.982, 14.032], [3.408, 5.001, 15.46], [9.418, 2.477, 17.786], [1.842, 3.966, 16.086], [2.76, 6.89, 11.55], [7.873, 0.512, 14.067], [2.818, 7.418, 19.984], [2.592, 9.465, 11.588], [5.213, 5.665, 21.994], [1.103, 0.779, 12.961], [8.023, 5.669, 21.947], [6.86, 2.196, 18.348], [7.849, 3.896, 17.901], [0.288, 3.918, 20.182], [5.847, 1.394, 14.081], [0.289, 7.418, 20.181], [10.467, 9.168, 21.994], [9.319, 7.417, 21.574], [1.536, 0.968, 10.288], [1.438, 5.678, 18.395], [4.06, 1.149, 14.957], [9.841, 10.036, 17.351], [6.542, 3.292, 14.495], [4.067, 3.915, 21.572], [8.069, 0.418, 19.989], [9.777, 10.43, 14.538], [8.025, 2.17, 21.948], [8.07, 7.416, 19.989], [8.411, 0.716, 17.863], [8.956, 7.445, 17.002], [6.656, 2.168, 20.474], [1.394, 9.066, 18.372], [7.225, 0.327, 16.263], [3.867, 5.605, 17.252], [2.818, 0.418, 19.985], [5.54, 0.418, 20.181], [9.321, 0.416, 21.572], [0.29, 0.418, 20.177], [1.404, 5.669, 20.468], [2.853, 7.212, 17.806], [5.215, 2.167, 21.998], [6.656, 9.167, 20.471], [5.588, 9.734, 16.965], [5.542, 7.417, 20.18], [9.318, 3.917, 21.575], [8.024, 9.17, 21.946], [5.531, 7.764, 14.505], [2.816, 3.918, 19.987], [10.466, 5.668, 21.996], [7.197, 4.511, 16.01], [9.541, 4.879, 17.202], [8.325, 7.812, 13.366], [1.944, 0.532, 15.534], [3.624, 7.291, 15.457], [7.406, 7.469, 17.945], [6.193, 7.818, 16.503], [2.005, 7.638, 14.898], [7.325, 6.592, 14.224], [10.438, 8.429, 17.352]]}, "structure_after_r2SCAN": {"cell_angstrom": [10.5, 10.5, 27.0], "elements": "O O O O O O O O O Si O O Si Si O Si Si Si O O O O O O O Si O O O O O Si O O O O O O O O O O Si Si Si O Si O O O Si O O O Si Si O O Si Si Si O Si O Si Si O O Si O Si Si O Hf O O O O O O O Hf Hf O O O Hf Hf O Hf O O O Hf Hf O Hf O O O Hf O O O O O O Hf O O O O Hf O O Hf O Hf Hf O O O O Hf O Hf O O O O O Hf O Hf Hf O Hf Hf O Hf O Hf O O O O Al O O Al O Al O Al", "tags": "1001000100101011101011011101100011011110001100100000001011101111101100002221211212211121211222111111121212112122211111221221121112222212212221221111111111", "positions_angstrom": [[3.315, 2.737, 9.76], [7.977, 2.748, 6.629], [0.426, 9.484, 7.211], [4.625, 8.305, 12.708], [2.584, 2.646, 5.501], [4.185, 0.449, 5.963], [9.515, 9.741, 5.024], [1.679, 5.505, 9.655], [2.039, 4.202, 7.528], [7.746, 1.691, 7.824], [0.471, 5.435, 12.028], [6.371, 1.012, 7.368], [2.679, 1.331, 9.187], [0.568, 9.525, 5.585], [4.685, 5.784, 13.696], [5.352, 5.263, 9.353], [1.302, 6.344, 10.983], [9.56, 9.828, 7.999], [6.333, 10.284, 10.09], [1.297, 8.131, 5.087], [8.541, 6.417, 9.721], [3.877, 0.31, 9.447], [8.597, 4.931, 5.387], [8.464, 8.074, 11.667], [7.575, 2.031, 9.407], [0.188, 5.745, 13.601], [0.085, 3.268, 5.999], [4.33, 3.268, 15.062], [5.44, 5.68, 10.854], [8.351, 9.051, 7.244], [9.152, 0.88, 7.829], [5.559, 10.349, 6.621], [3.322, 1.433, 12.149], [0.334, 7.523, 10.515], [2.138, 6.81, 7.263], [4.422, 8.345, 10.113], [9.382, 9.186, 9.458], [7.735, 0.962, 12.009], [6.502, 4.186, 12.694], [9.245, 4.48, 7.971], [2.243, 1.184, 7.654], [7.773, 6.522, 7.339], [9.256, 7.811, 10.337], [0.782, 10.449, 14.294], [9.147, 3.828, 6.463], [1.614, 5.299, 5.205], [4.071, 2.549, 11.222], [8.038, 7.598, 5.002], [1.598, 0.23, 5.252], [6.657, 4.666, 8.598], [1.607, 3.85, 6.009], [4.051, 5.562, 8.521], [10.165, 6.702, 6.367], [6.602, 9.758, 5.481], [6.893, 1.217, 10.693], [1.216, 6.734, 5.928], [5.591, 2.185, 10.947], [1.116, 7.615, 16.396], [5.009, 9.676, 9.413], [2.69, 1.112, 6.084], [5.153, 4.976, 12.388], [9.785, 7.109, 13.947], [2.014, 0.497, 11.71], [6.895, 9.239, 18.344], [3.586, 8.281, 11.533], [8.066, 5.465, 8.519], [3.937, 3.968, 11.972], [9.802, 4.694, 14.402], [8.619, 6.443, 5.966], [5.19, 9.317, 7.852], [2.451, 5.576, 8.276], [8.099, 9.102, 5.632], [5.412, 3.953, 20.115], [3.942, 7.454, 21.502], [2.647, 2.206, 21.878], [1.682, 6.02, 14.2], [5.089, 9.203, 21.928], [4.683, 9.75, 15.051], [8.111, 2.407, 14.579], [7.942, 3.955, 19.925], [4.106, 1.012, 16.879], [6.529, 5.703, 20.406], [1.278, 2.206, 20.403], [1.461, 2.07, 18.237], [6.905, 5.805, 18.304], [3.725, 9.11, 17.799], [1.279, 9.205, 20.4], [8.626, 5.858, 15.535], [10.34, 2.203, 21.929], [2.353, 0.337, 17.748], [7.126, 9.083, 13.901], [2.648, 9.208, 21.875], [2.646, 5.709, 21.876], [3.942, 0.453, 21.505], [0.633, 3.904, 17.625], [1.42, 9.011, 13.961], [3.302, 5.017, 15.43], [9.3, 2.503, 17.744], [1.726, 4.006, 16.04], [2.699, 6.917, 11.541], [7.779, 0.534, 14.063], [2.692, 7.455, 19.918], [2.528, 9.499, 11.534], [5.087, 5.702, 21.928], [1.003, 0.8, 12.895], [7.897, 5.706, 21.882], [6.736, 2.227, 18.268], [7.732, 3.927, 17.848], [0.162, 3.956, 20.116], [5.744, 1.423, 14.021], [0.163, 7.456, 20.115], [10.341, 9.205, 21.928], [9.193, 7.455, 21.508], [1.487, 0.981, 10.235], [1.313, 5.723, 18.326], [3.962, 1.178, 14.918], [9.709, 10.073, 17.256], [6.44, 3.306, 14.458], [3.941, 3.952, 21.506], [7.942, 0.455, 19.923], [9.69, 10.417, 14.459], [7.898, 2.207, 21.883], [7.944, 7.454, 19.924], [8.304, 0.755, 17.819], [8.854, 7.479, 16.933], [6.53, 2.205, 20.408], [1.267, 9.117, 18.3], [7.113, 0.36, 16.204], [3.747, 5.632, 17.211], [2.692, 0.455, 19.919], [5.414, 0.455, 20.116], [9.195, 0.453, 21.506], [0.164, 0.455, 20.112], [1.277, 5.706, 20.402], [2.73, 7.245, 17.755], [5.089, 2.204, 21.932], [6.53, 9.204, 20.405], [5.472, 9.77, 16.928], [5.416, 7.454, 20.115], [9.192, 3.954, 21.509], [7.898, 9.207, 21.881], [5.44, 7.792, 14.474], [2.69, 3.955, 19.921], [10.339, 5.705, 21.93], [7.092, 4.539, 15.95], [9.428, 4.902, 17.149], [8.243, 7.852, 13.344], [1.847, 0.571, 15.457], [3.527, 7.317, 15.405], [7.312, 7.506, 17.891], [6.085, 7.856, 16.461], [1.917, 7.665, 14.843], [7.238, 6.634, 14.178], [10.328, 8.48, 17.268]]}, "run_times": ["melt and quench of 2 cells with the learned potential PET-MAD, 64 runs (154 atoms): 1,910 to 7,190 s each on 4 vCPUs (AMD EPYC, Intel Xeon).", "r²SCAN relaxation, 128 runs (154 atoms): 103 to 840 s each on 16 vCPUs (AMD EPYC, Intel Xeon).", "HSE06 single point, 4 runs (154 atoms): 361 to 595 s each on 16 vCPUs (AMD EPYC)."]}